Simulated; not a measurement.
{"reaction": "ReCp(C2H4)(CO)2 → ReCp(C2H4)(CO) + CO", "what": "Loss of CO from dicarbonyl(cyclopentadienyl)(ethylene)rhenium as a neutral molecule, in the gas", "ligands": {"Cp": "cyclopentadienyl", "C2H4": "ethylene", "CO": "carbonyl"}, "about": "Each species is calculated as one uncharged molecule in vacuum, in its lowest form found, whatever its form in a real solid, liquid or vapour. Molecules are chosen to fill series, and some have never been made.", "series": ["Loss of CO from ReCp(CO)2Z (Z neutral) as a neutral molecule, in the gas"], "method": {"program": "The DFT code, in Gaussian basis sets, with all electrons and scalar relativity (X2C).", "structures": "Shapes, conformers and spins were searched with the learned potential OrbMol-v2. The lowest few of each spin were then relaxed in PBE0-D3(BJ), which also gave the harmonic vibrations. That used x2c-TZVPPall on C and H, and the energies' basis on other atoms.", "energies": "Single points on those structures, each with a search for lower electronic states, in x2c-TZVPPall (quadruple zeta from K on) with added diffuse functions, and with no counterpoise correction. Open shells are unrestricted, and so is a singlet where that lowers it. Each species has the spin that is lowest in ωB97M-V, which is the main method. ωB97M(2) is a double hybrid. Its second-order term can fail badly for a partly filled d shell, above all in the first row.", "CCSD(T)": "On restricted Hartree–Fock orbitals, in x2c-TZVPPall, plus MP2's change on going to x2c-QZVPPall with added diffuse functions. Hf to Hg instead have cc-pwCVTZ-PP and cc-pwCVQZ-PP, with core potentials. The valence is correlated, with any shells just under it, and the rest is frozen. It isn't extrapolated to a complete basis.", "thermal_terms": "An ideal gas at 1 bar, of rigid rotors with PBE0-D3(BJ)'s unscaled harmonic vibrations. The entropy of modes under about 100 cm⁻¹ is damped by Grimme's formula. Only one conformer counts, so entropies and free energies of floppy molecules are rough. All the methods share these terms, and the spin–orbit shift.", "charges_and_bond_orders": "Intrinsic charges and spin populations come from the DFT code's own form of intrinsic atomic orbitals, and bond orders are Wiberg–Mayer indices in similar orbitals.", "spin_orbit_coupling": "Its shift is that of self-consistent two-component PBE0, in a triple-zeta basis with spin–orbit core potentials on heavy atoms. A light degenerate radical has its first-order lowering instead, and a free F, Cl or Br atom has its hydride's shift plus that lowering (an atom's from the DFT code's built-in PBE atom)."}, "check_against_measurements": "This reaction counts as unchecked, as the check had too few cases like it. On 25 measured binding enthalpies of neutral ligands (mostly CO on transition metals, and amines and ethers on group 13), ωB97M-V is off by a mean of 13 kJ/mol (12%), and misses the marks that were set beforehand.", "check_of_the_search": "Of 139 random reactions that were searched again, with 2.5 times the effort and other random starts, 0 of 263 species and 2 of 32 saddles came out over 4 kJ/mol lower. The largest fall in a barrier was 41 kJ/mol (13%). The reaction enthalpies moved by a mean of 0.1 kJ/mol (0.04%). That leaves out 1 whose repeat hadn't ended.", "products_less_reactants": {"enthalpy_at_298_K_kJ_per_mol": {"ωB97M-V": 233.7, "PBE0-D3(BJ)": 264.4, "r²SCAN-D4": 270.5, "ωB97M(2)": 247.4, "CCSD(T)": 234.1}, "agreement": "The 5 values agree on its sign. They span 37 kJ/mol, or 16% of ωB97M-V's.", "its_parts_kJ_per_mol": {"ωB97M-V electronic energy": 248.0, "spin–orbit shift": -3.2, "PBE0-D3(BJ) zero-point energy": -14.7, "heating to 298 K": 3.7}, "PBE0-D3(BJ)_entropy_at_298_K_J_per_mol_K": 159, "ωB97M-V_Gibbs_energy_at_1_bar_kJ_per_mol": {"298 K": 186, "500 K": 153, "700 K": 121}, "D3(BJ)_dispersion's_part_of_PBE0's_value_kJ_per_mol": 12.2}, "the_broken_bond_in_PBE0-D3(BJ)": {"ligand": "CO", "distances_Å": {"Re–C": 1.894}, "bond_order": 1.19, "relaxed_force_constant_N_per_m": 406, "ligand's_intrinsic_charge_e": -0.12, "ligand's_Bader_charge_e": -0.34, "electronic_energy_to_part_the_unrelaxed_fragments_kJ_per_mol": 339, "their_relaxation_afterwards_kJ_per_mol": {"the rest": -56, "the ligand": -5}}, "ceilings_on_the_rate": {"method": "A rough ceiling, as no path was searched: the equilibrium constant, times the rate at which the two products would rejoin if every collision of hard spheres 5 Å across did so, and at most kT/h. A barrier to rejoining, a change of spin or the need to line up makes the real rate lower, perhaps by powers of ten. It's the forward rate alone, in the high-pressure limit, so a small molecule at a reactor's pressure can be far slower, and a surface far faster. The rates aren't checked against measurements, and an error of 10 kJ/mol changes one 8-fold at 300 °C. The methods share their entropies, whose error can be tenfold too, and isn't in the spread.", "200 °C": {"log10_of_the_rate_per_s": {"ωB97M-V": -7.5, "PBE0-D3(BJ)": -10.9, "r²SCAN-D4": -11.6, "ωB97M(2)": -9.1, "CCSD(T)": -7.6}, "spread_across_methods_in_powers_of_ten": 4.1, "in_ωB97M-V": {"set_by": "the products' parting", "ΔH_kJ_per_mol": 234, "log10_of_the_prefactor_of_exp(−ΔH/RT)_per_s": 18.2}}, "300 °C": {"log10_of_the_rate_per_s": {"ωB97M-V": -3.1, "PBE0-D3(BJ)": -5.9, "r²SCAN-D4": -6.4, "ωB97M(2)": -4.3, "CCSD(T)": -3.1}, "spread_across_methods_in_powers_of_ten": 3.3, "in_ωB97M-V": {"set_by": "the products' parting", "ΔH_kJ_per_mol": 233, "log10_of_the_prefactor_of_exp(−ΔH/RT)_per_s": 18.2}}, "400 °C": {"log10_of_the_rate_per_s": {"ωB97M-V": 0.1, "PBE0-D3(BJ)": -2.3, "r²SCAN-D4": -2.8, "ωB97M(2)": -1.0, "CCSD(T)": 0.1}, "spread_across_methods_in_powers_of_ten": 2.9, "in_ωB97M-V": {"set_by": "the products' parting", "ΔH_kJ_per_mol": 233, "log10_of_the_prefactor_of_exp(−ΔH/RT)_per_s": 18.1}}}, "species": [{"species": "ReCp(C2H4)(CO)2", "name": "dicarbonyl(cyclopentadienyl)(ethylene)rhenium", "formula": "C9H9O2Re", "spin": "singlet", "spins_tried": ["singlet", "triplet", "quintet"], "starts_relaxed": {"by the learned potential": 46, "by DFT, until clearly higher": 8}, "in_PBE0-D3(BJ)": {"bonds_to_the_centre": [{"ligand": "Cp", "count": 1, "binds": "by 5 of its 5 possible donor atoms", "distances_Å": {"Re–C": [2.289, 2.294, 2.295, 2.303, 2.303]}, "sum_of_those_bonds'_orders": 1.27, "ligand's_intrinsic_charge_e": -0.25}, {"ligand": "C2H4", "count": 1, "binds": "by 2 of its 2 possible donor atoms", "distances_Å": {"Re–C": [2.214, 2.214]}, "sum_of_those_bonds'_orders": 1.08, "ligand's_intrinsic_charge_e": -0.17}, {"ligand": "CO", "count": 2, "distances_Å": {"Re–C": 1.893}, "bond_order": 1.19, "relaxed_force_constant_N_per_m": 406, "ligand's_intrinsic_charge_e": -0.12}], "angles_degrees": {"C–Re–C": [85], "C–Re–C2H4": [94], "C–Re–Cp": [126], "C2H4–Re–Cp": [123]}, "centre's_charge_e": {"intrinsic": 0.67, "Bader": 1.21}, "dipole_moment_D": 4.31, "highest_filled_level_eV": -6.25, "orbital_gap_eV": 5.78, "zero_point_energy_kJ_per_mol": 412.8, "entropy_at_298_K_J_per_mol_K": 449, "strongest_harmonic_infrared_bands_[cm⁻¹,km/mol]": [[610, 46], [827, 44], [1226, 35], [2018, 1098], [2079, 996]], "atoms_Å": "Re 0.000 0.000 0.000; C -0.612 2.064 -0.818; C 0.771 2.096 -0.498; C 0.915 1.911 0.902; C -0.389 1.737 1.447; C -1.326 1.832 0.392; H -1.045 2.198 -1.796; H 1.576 2.250 -1.200; H 1.841 1.909 1.454; H -0.624 1.568 2.486; H -2.396 1.745 0.490; C 0.904 -0.818 -1.848; C 1.852 -0.908 -0.805; H 0.448 -1.718 -2.239; H 0.995 -0.020 -2.578; H 2.653 -0.179 -0.753; H 2.117 -1.877 -0.401; C 0.307 -1.295 1.347; O 0.503 -2.052 2.193; C -1.416 -1.130 -0.552; O -2.299 -1.786 -0.895"}}, {"species": "ReCp(C2H4)(CO)", "name": "carbonyl(cyclopentadienyl)(ethylene)rhenium", "formula": "C8H9ORe", "spin": "singlet", "spins_tried": ["singlet", "triplet", "quintet"], "starts_relaxed": {"by the learned potential": 74, "by DFT, until clearly higher": 6}, "in_PBE0-D3(BJ)": {"bonds_to_the_centre": [{"ligand": "Cp", "count": 1, "binds": "by 5 of its 5 possible donor atoms", "distances_Å": {"Re–C": [2.189, 2.189, 2.22, 2.221, 2.233]}, "sum_of_those_bonds'_orders": 2.09, "ligand's_intrinsic_charge_e": -0.18}, {"ligand": "C2H4", "count": 1, "binds": "by 2 of its 2 possible donor atoms", "distances_Å": {"Re–C": [2.149, 2.165]}, "sum_of_those_bonds'_orders": 1.16, "ligand's_intrinsic_charge_e": -0.29}, {"ligand": "CO", "count": 1, "distances_Å": {"Re–C": 1.918}, "bond_order": 1.13, "relaxed_force_constant_N_per_m": 355, "ligand's_intrinsic_charge_e": -0.12}], "angles_degrees": {"C–Re–C2H4": [101], "C–Re–Cp": [116], "C2H4–Re–Cp": [142]}, "centre's_charge_e": {"intrinsic": 0.58, "Bader": 1.03}, "dipole_moment_D": 2.38, "highest_filled_level_eV": -5.27, "orbital_gap_eV": 3.56, "zero_point_energy_kJ_per_mol": 384.6, "entropy_at_298_K_J_per_mol_K": 410, "strongest_harmonic_infrared_bands_[cm⁻¹,km/mol]": [[436, 24], [569, 26], [851, 26], [1207, 42], [2048, 1142]], "atoms_Å": "Re 0.000 0.000 0.000; C 0.528 0.549 2.086; C -0.676 1.215 1.731; C -0.402 2.062 0.614; C 0.994 1.972 0.330; C 1.553 0.981 1.191; H 0.650 -0.176 2.873; H -1.639 1.089 2.198; H -1.116 2.711 0.133; H 1.517 2.504 -0.447; H 2.584 0.664 1.224; C 0.619 0.027 -2.058; C -0.114 -1.168 -1.820; H 1.700 -0.020 -2.150; H 0.151 0.839 -2.605; H 0.405 -2.115 -1.713; H -1.138 -1.260 -2.166; C -1.019 -1.467 0.699; O -1.631 -2.296 1.212"}}, {"species": "CO", "name": "carbon monoxide", "formula": "CO", "smiles": "[C-]#[O+]", "spin": "singlet"}], "run_times": ["search over shapes, conformers and spins, with the learned potential OrbMol-v2, 3 runs (2 to 21 atoms): 11 to 335 s each on 4 vCPUs (AMD EPYC, Intel Xeon).", "PBE0-D3(BJ) relaxations and vibrations, in the DFT code (21 atoms): 1,095 s on 16 vCPUs (AMD EPYC).", "single points in four functionals, with PBE0's charges and bond orders, in the DFT code (21 atoms): 255 s on 16 vCPUs (AMD EPYC).", "PBE0-D3(BJ) relaxations and vibrations, in the DFT code (19 atoms): 1,726 s on 8 vCPUs (AMD EPYC).", "single points in four functionals, with PBE0's charges and bond orders, in the DFT code (19 atoms): 1,114 s on 8 vCPUs (AMD EPYC).", "PBE0-D3(BJ) relaxations and vibrations, in the DFT code (2 atoms): 6 s on 4 vCPUs (AMD EPYC).", "single points in four functionals, with PBE0's charges and bond orders, in the DFT code (2 atoms): 9 s on 4 vCPUs (AMD EPYC).", "PBE0 single points without and with spin–orbit coupling, in the DFT code, 2 runs (19 to 21 atoms): 29 to 43 s each on 8 vCPUs (AMD EPYC).", "CCSD(T) in a triple-zeta basis, and MP2 in a quadruple-zeta one, in the DFT code (21 atoms): 35 s on one H200.", "CCSD(T) in a triple-zeta basis, and MP2 in a quadruple-zeta one, in the DFT code (19 atoms): 616 s on 32 vCPUs (AMD EPYC).", "PBE0 single points without and with spin–orbit coupling, in the DFT code (2 atoms): 3 s on 4 vCPUs (AMD EPYC).", "CCSD(T) in a triple-zeta basis, and MP2 in a quadruple-zeta one, in the DFT code (2 atoms): 3 s on 4 vCPUs (AMD EPYC).", "PBE0-D3(BJ) single points of the two unrelaxed fragments, in the DFT code (19 atoms): 162 s on 8 vCPUs (AMD EPYC)."]}